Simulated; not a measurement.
{"formula": "Ba3Zn2Al4", "space_group": "P-6m2", "property": "orbital make-up of the electronic states", "method": {"name": "r²SCAN, with Löwdin's projections of the states", "program": "our DFT code", "known_error": "In our tests on 61 crystals, our DFT code and VASP agreed within 0.05 eV on a centre and 1 point on a share nine times in ten, but another choice of orbitals often changes a share by 10 to 60% of itself, and typically moves a centre by 0.1 eV, or by 0.3 for an early metal's d and 0.7 for a metal's p."}, "notes": ["Our DFT code projects the states on free atoms' orbitals, made orthogonal by Löwdin's method, and our own script averages over energy, so counts and shares are approximate.", "A shell's centre is the mean energy of the middle 80% of its filled states, over all its element's atoms, and its marks are the means around their 10% and 90% points. Its count includes its share of the bonds, so a formally empty shell has one too.", "In our tests against measurement (in arXiv:1505.05245 and arXiv:2007.11150), r²SCAN put the d states of Zn and Cd 1.6 to 3.2 eV too high.", "Energies are from the Fermi level, and states are counted down to −17 eV. A shell may have gaps between its marks, so its centre is a mean and needn't be a level. Weight in a distant band can pull a mark far out, and the centre too.", "Densities of states are of both spins, and are converged to about 5%, except beside narrow peaks and in dips. Those at the Fermi level are averaged over about 0.1 eV, so beside a steep edge they take in its tail.", "The rest of the states lies in shells that aren't named, such as most elements' outer s, or in no orbital, as between the atoms. Most metals' empty p shells aren't projected on, so their neighbours' counts and shares take in part of that weight.", "The empty d shell of Ba is projected on for the shares, and not for the counts.", "The d shell of Ba is wide enough to take in part of the neighbours' states, so its weight at the Fermi level can be too high.", "These states are calculated without spin–orbit coupling, which would split Ba 5p."], "caution": "The crystal's structure or ground state is in some doubt; see the notes after the results.", "structure": {"cell": {"a": 4.527, "c": 31.068}, "sites": [["Ba", "2g", 0, 0, 0.0813], ["Ba", "2g", 0, 0, 0.2506], ["Ba", "2g", 0, 0, 0.4148], ["Zn", "1c", "1/3", "2/3", 0], ["Zn", "1e", "2/3", "1/3", 0], ["Zn", "2h", "1/3", "2/3", 0.3326], ["Al", "1d", "1/3", "2/3", 0.5], ["Al", "1f", "2/3", "1/3", 0.5], ["Al", "2h", "1/3", "2/3", 0.1652], ["Al", "2i", "2/3", "1/3", 0.1655], ["Al", "2i", "2/3", "1/3", 0.3327]], "relaxed_in": "r²SCAN", "starting_structure": "a calculated one from the Alexandria database"}, "values": {"filled_shells": {"Ba 5p": {"electrons_per_atom": 6.0, "centre_eV": -13.78, "lower_mark_eV": -14.0, "upper_mark_eV": -13.7}, "Zn 3d": {"electrons_per_atom": 10.0, "centre_eV": -7.2, "lower_mark_eV": -7.5, "upper_mark_eV": -7.0}, "Al 3p": {"electrons_per_atom": 2.8, "centre_eV": -1.65, "lower_mark_eV": -5.5, "upper_mark_eV": -0.3}}, "states_at_the_fermi_level_per_eV_per_atom": 0.54, "mean_states_per_eV_per_atom_in_ranges_from_the_fermi_level": {"−1.5 to 0 eV": 0.7, "−0.3 to 0 eV": 0.69, "0 to 0.3 eV": 0.6, "0 to 1.5 eV": 0.55}, "shares_at_the_fermi_level_percent": {"Al 3p": 44, "Ba 5d": 36, "the rest": 20}, "states_at_the_fermi_level_per_eV_per_atom_of_its_element": {"Ba 5d": 0.58, "Zn 3d": 0.009, "Al 3p": 0.53}}, "ground_state": {"method": "r²SCAN", "program": "our DFT code", "energy_above_hull_meV_per_atom": 60, "magnetic_order": "ferrimagnetic", "kind_of_order_is_decided_in_this_method": false}, "notes_on_the_results": {"notes": ["Within 1.5 eV of the Fermi level the density of states, per eV and atom and averaged over about 0.1 eV, is highest (0.90) at −0.45 eV. It stays above half of that from −1.48 to +1.13 eV. Within 1.5 eV of the Fermi level it is lowest (0.21) at the upper end of that range.", "The remaining notes are on the crystal's structure and ground state.", "DFT often gives a metal weak moments that the real one lacks, so this one's may not be real."]}, "run_times": {"this_property": ["Our DFT code, r²SCAN single point with density of states, 2 runs (18 atoms, 243 k-points, 867-point k-mesh for the density of states, spin-polarised): 4.4 to 5.3 min each on 16 vCPUs (Intel Xeon).", "Of these, the runs added for the analysis of the shells (methods run: r²SCAN) used 85 vCPU-minutes.", "Of these, the runs added for the analysis of the Fermi level (methods run: r²SCAN) used 71 vCPU-minutes.", "A calculation may also rest on runs that weren't added for it."]}}